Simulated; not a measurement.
{"series": "on α-cristobalite SiO₂(101) with 4.9 single silanols per nm²: first M(NMe₂)₄ binds at O–H and loses NMe₂ as HNMe₂; and in this step the grafted group loses NMe₂ as HNMe₂ to another O–H", "what_changes": "the central atom M", "about": "These values are gathered from the members' own records, and the series may have further members that aren't given here. A pair of members is compared in the methods that have both. The methods disagree on it if two put it in opposite orders, each by more than any stated margin, and it's otherwise too close to tell if one is within that margin. Signs are counted likewise. A percentage is null where the mean size is within the margin. Agreement between methods doesn't show that they're right.", "quantities": [{"quantity": "the reaction energy, in eV", "methods_and_checks": ["Plane-wave PAW DFT on slabs in VASP 6.6.1, with no zero-point terms. A learned potential proposed the structures, r²SCAN+rVV10 converged them, and any other method is a single point on those. This sort of step missed our check against measurements. Against 4 measured apparent activation energies, of silanes with silica's OH and of water with Al–CH₃, with zero-point terms added, r²SCAN+rVV10 was off by 0.27 eV on average (31% of their mean size), and too low in 2. On the same structures the error was 0.26 eV (30%) in HSE06-D3(BJ), 0.28 eV (33%) in rev-vdW-DF2, 0.48 eV (56%) in RPBE. Of 5 differences over 0.3 eV between those cases, r²SCAN+rVV10 had the right sign in 3, and was off by 0.45 eV (55%) on average. One reference was measured in supercritical CO₂, and one is our slope through two measured rates. No barrier of a metal precursor, or on a nitride, was checked. As a rough test of energies, one molecule's ligand exchanges in r²SCAN+rVV10 released this share of a whole cycle's measured heat, which includes the film's condensation: 72% for Al₂O₃. These checks, and any counts of repeated searches, are from calculations in our DFT code, another code. On our DFT code's structures for 81 cases, VASP's barriers and energies differed from that code's by a mean 0.016 eV in r²SCAN+rVV10 (1.4% of their mean size), by 0.009 eV or less in HSE06-D3(BJ) and RPBE (under 1%), and by 0.031 eV in rev-vdW-DF2 (3%). In the 38 quickest of 64 cases that were repeated whole, r²SCAN+rVV10's values differed by a median 0.013 eV (1%). But three of those searches ended with another path or site, and had values up to fourfold, or 1.5 eV, apart. RPBE has no dispersion term, so can put a state that dispersion binds, as it does a large adsorbed molecule, far too high. The methods' agreement is therefore also counted without it. A value “on a cluster” is a hybrid's on the slab, corrected to the named method on a cluster that is cut from it, and so isn't independent of that hybrid's."], "members": [{"member": "Sn", "note": "Its own record lists a doubt.", "r²SCAN+rVV10": -0.09, "HSE06-D3(BJ)": -0.09, "rev-vdW-DF2": -0.05, "RPBE": -0.71}, {"member": "Zr", "note": "Its own record lists a doubt. It counts from a metastable form of the surface, which other members may not.", "r²SCAN+rVV10": -0.28, "HSE06-D3(BJ)": -0.37, "rev-vdW-DF2": -0.31, "RPBE": -1.09}], "agreement": {"margin": 0.03, "all methods but RPBE": {"on_each_member's_sign": {"agree": 2, "disagree": 0}, "on_each_pair's_order": {"agree": 1, "disagree": 0}}, "all methods": {"on_each_member's_sign": {"agree": 2, "disagree": 0}, "on_each_pair's_order": {"agree": 1, "disagree": 0}}, "HSE06-D3(BJ) against r²SCAN+rVV10": {"on_each_member's_sign": {"agree": 2, "disagree": 0}, "on_each_pair's_order": {"agree": 1, "disagree": 0}, "mean_difference": -0.045, "mean_absolute_difference_as_percent_of_the_mean_size": 24.3, "mean_absolute_difference_in_changes_between_members_as_percent_of_their_mean_size": 47.4}, "rev-vdW-DF2 against r²SCAN+rVV10": {"on_each_member's_sign": {"agree": 2, "disagree": 0}, "on_each_pair's_order": {"agree": 1, "disagree": 0}, "mean_difference": 0.005, "mean_absolute_difference_as_percent_of_the_mean_size": 18.9, "mean_absolute_difference_in_changes_between_members_as_percent_of_their_mean_size": 36.8}, "RPBE against r²SCAN+rVV10": {"on_each_member's_sign": {"agree": 2, "disagree": 0}, "on_each_pair's_order": {"agree": 1, "disagree": 0}, "mean_difference": -0.715, "mean_absolute_difference_as_percent_of_the_mean_size": 386.5, "mean_absolute_difference_in_changes_between_members_as_percent_of_their_mean_size": 100.0}}}]}